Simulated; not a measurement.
{"formula": "Ga(IO3)3", "space_group": "P6_3", "property": "Seebeck coefficient against doping and temperature", "of": {"carriers": "electrons"}, "method": {"name": "Boltzmann equation at a constant relaxation time, on r²SCAN's bands with spin–orbit coupling", "program": "The DFT code and BoltzTraP2 26.3.1", "known_error": "In our only tests with gaps over 1 eV in r²SCAN, on three oxides and TiCoSb, whose gaps reach 2.2 eV, it fell short of all 14 measured coefficients, typically by a third."}, "notes": ["BoltzTraP2 interpolated the bands from 60 k-points that symmetry leaves distinct, and misses further points near the edges by about 4 meV.", "Each mass is that of one parabolic band with as many electrons and the same conductivity or Seebeck coefficient.", "The values without an axis are for grains of all orientations side by side.", "While one sign of carrier conducts, the coefficient depends on how the relaxation time changes with energy, and not on its length. The second set of values has scattering in proportion to the density of states, which in doped crystals missed measurements by more, nearly always falling short, and sometimes had the wrong sign.", "The highest power factor is sought among the dopings of 10¹⁷ to 10²¹ per cm³ that give the coefficient the carriers' own sign, and leave the Fermi level within 0.5 eV of the gap.", "Doping only moves the Fermi level in the static crystal's bands, which is crude at 10²¹ per cm³. Phonon drag and polarons are left out, and whether the crystal can be so doped or so heated isn't calculated.", "The remaining notes are on the crystal's structure and ground state.", "The gap in r²SCAN is typically 20 to 30% too narrow, by our tests."], "structure": {"cell": {"a": 9.128, "c": 5.308}, "sites": [["Ga", "2b", "1/3", "2/3", 0], ["I", "6c", 0.0226, 0.3364, 0.642], ["O", "6c", 0.0482, 0.2207, 0.8928], ["O", "6c", 0.127, 0.5498, 0.7894], ["O", "6c", 0.1915, 0.7128, 0.2283]], "relaxed_in": "r²SCAN", "starting_structure": "a measured one from the Crystallography Open Database"}, "values": {"net_doping_per_cm3": [1e+18, 1e+19, 1e+20, 1e+21], "seebeck_coefficient_microvolt_per_K": {"300 K": [-634, -436, -243, -52], "600 K": [-698, -500, -302, -108], "900 K": [-740, -541, -343, -150]}, "seebeck_coefficient_with_scattering_by_density_of_states_microvolt_per_K": {"300 K": [-524, -328, -151, -30], "600 K": [-639, -441, -246, -68], "900 K": [-694, -495, -298, -109]}, "seebeck_coefficient_by_axis_microvolt_per_K": {"a": {"300 K": [-615, -418, -230, -66], "600 K": [-704, -506, -309, -125], "900 K": [-751, -552, -355, -164]}, "c": {"300 K": [-648, -449, -251, -43], "600 K": [-694, -496, -297, -96], "900 K": [-732, -533, -335, -139]}}, "conductivity_over_relaxation_time_1e18_per_ohm_m_s": {"300 K": [0.015, 0.15, 1.5, 9.3], "600 K": [0.0092, 0.092, 0.89, 6.5], "900 K": [0.0062, 0.062, 0.61, 4.9]}, "conductivity_over_relaxation_time_by_axis_1e18_per_ohm_m_s": {"a": {"300 K": [0.0096, 0.095, 0.86, 5.2], "600 K": [0.0055, 0.055, 0.53, 4.0], "900 K": [0.0039, 0.039, 0.38, 3.2]}, "c": {"300 K": [0.027, 0.27, 2.6, 18], "600 K": [0.017, 0.17, 1.6, 11], "900 K": [0.011, 0.11, 1.1, 8.3]}}, "fermi_level_above_the_conduction_band_bottom_eV": {"300 K": [-0.12, -0.06, 0.0, 0.1], "600 K": [-0.31, -0.2, -0.07, 0.07], "900 K": [-0.53, -0.35, -0.17, 0.03]}, "conductivity_mass_in_electron_masses": {"300 K": [1.8, 1.8, 1.9, 3.0], "600 K": [3.1, 3.1, 3.2, 4.3], "900 K": [4.5, 4.5, 4.6, 5.8]}, "seebeck_mass_in_electron_masses": {"300 K": [3.0, 3.0, 3.0, 1.7], "600 K": [2.4, 2.4, 2.4, 2.0], "900 K": [2.2, 2.2, 2.2, 2.0]}, "highest_power_factor_over_relaxation_time_1e10_W_per_m_K2_s": {"300 K": 9.5, "600 K": 11, "900 K": 12}, "doping_at_that_power_factor_per_cm3": {"300 K": 2e+20, "600 K": 4e+20, "900 K": 6e+20}, "seebeck_coefficient_at_that_power_factor_microvolt_per_K": {"300 K": -183, "600 K": -194, "900 K": -193}, "gap_of_these_bands_eV": 3.89}, "ground_state": {"method": "r²SCAN", "program": "dft", "energy_above_hull_meV_per_atom": 0, "magnetic_order": "none"}, "notes_on_the_results": {"notes": ["The bands have a gap of 3.89 eV, against a gap of 3.96 eV without spin–orbit coupling.", "Within 0.3 eV of their bottom, the conduction bands have minima at Γ (one valley), at a point near k = (0.06, 0.23, 0.33) (2 valleys, in one spin–orbit branch, 0.04 eV higher), at a point near k = (0.5, 0, 0.28) (6 valleys, in one spin–orbit branch, 0.15 eV higher), at a point near k = (0.02, 0.21, 0) (one valley, in one spin–orbit branch, 0.21 eV higher) and further off at other points. Here k is in the reciprocal axes of the conventional cell. Valleys with a barrier of under 15 meV between them count as one. Where the coupling parts the spins, a valley that is named for a point may lie beside it."]}, "run_times": {"this_property": ["r²SCAN+SOC single point with band energies, 2 runs (26 atoms, 45 k-points): 68 s (bands at 16 k-points) and 2.9 min (bands at 84 k-points) on 16 vCPUs (Intel Xeon).", "BoltzTraP2, band interpolation and Boltzmann transport (26 atoms, 54 bands, 60 irreducible k-points): 11 s on 4 vCPUs (AMD EPYC).", "BoltzTraP2, band interpolation and search for valleys (26 atoms, 54 bands, 60 irreducible k-points): 3 s on 4 vCPUs (AMD EPYC).", "Together these used 65 vCPU-minutes."]}}